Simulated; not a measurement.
{"formula": "C6H10Br4FeN2", "space_group": "P2_1/m", "property": "magnetic ground state among collinear orders", "method": {"name": "r²SCAN+rVV10", "program": "dft", "known_error": "On insulators without a U in our tests, it told rightly whether a magnet has a net moment or is an antiferromagnet in 124 of 135, missed measured ordered moments by 0.4 μB on average, and gave an order to 9 of 22 that really have none. Its competing phases and elements may have used any of our builds. Put on one zero, their energies agreed within 0.13 meV per atom in nine of ten, but about one magnetic run in fifty ended in another state."}, "notes": ["The moments are spins alone, and a site's is that within a sphere whose radius is about 0.4 of its atom's shortest bond.", "A label such as Br1 counts that element's sites, in the structure's order.", "Without a U, the gap in r²SCAN+rVV10 of a compound with moments on an open d shell can be several times too narrow."], "caution": "Some of these results are doubtful; see the notes after them.", "values": {"magnetic_order": "antiferromagnetic", "kind_of_order_is_decided_in_this_method": true, "net_moment_μB_per_formula_unit": 0.0, "site_moments_μB": {"N": [0.06, -0.06], "Fe": [3.69, -3.69], "Br1": [0.13, -0.13], "Br2": [0.14, -0.14], "Br3": [0.11, -0.11]}, "list_of_orders": [{"order": "the ground state's order (spins opposed in none of the Fe–Fe pairs at 6.49 Å, all at 6.67 Å and none at 7.88 Å)", "energy_meV_per_magnetic_atom": -5.6}, {"order": "spins opposed in all of the Fe–Fe pairs at 6.49 Å, none at 6.67 Å and all at 7.88 Å", "energy_meV_per_magnetic_atom": -4.3}, {"order": "parallel spins", "energy_meV_per_magnetic_atom": 0}, {"order": "spins opposed in all of the Fe–Fe pairs at 6.49 Å, all at 6.67 Å and all at 7.88 Å", "energy_meV_per_magnetic_atom": 1.2}]}, "structure": {"cell": {"a": 6.499, "b": 13.964, "c": 6.681, "beta": 91.95}, "sites": [["N", "4f", 0.1449, 0.016, 0.1442], ["H", "4f", 0.0448, 0.1744, 0.3486], ["H", "4f", 0.2259, 0.6545, 0.6736], ["H", "4f", 0.0658, 0.5785, 0.5243], ["H", "4f", 0.2553, 0.0272, 0.2533], ["H", "4f", 0.3384, 0.5751, 0.9875], ["Fe", "2e", 0.308, 0.25, 0.7955], ["C", "4f", 0.043, 0.5586, 0.8389], ["C", "4f", 0.0758, 0.6201, 0.6631], ["C", "4f", 0.1881, 0.5422, 0.9873], ["Br", "2e", 0.4257, 0.25, 0.1326], ["Br", "2e", 0.9479, 0.25, 0.8033], ["Br", "4f", 0.4203, 0.1086, 0.6323]], "relaxed_in": "r²SCAN+rVV10", "starting_structure": "a measured one from the Crystallography Open Database"}, "ground_state": {"method": "r²SCAN+rVV10", "program": "dft", "energy_above_hull_meV_per_atom": 163}, "notes_on_the_results": {"notes": ["By their coarse meshes of k-points, the list's energies can be several meV off.", "Its volume ends 8% smaller than in the measured structure from which it began. The calculation leaves out thermal and zero-point expansion.", "Spins are parallel out to 6.50 Å, and opposed in all of the Fe–Fe pairs at 6.68 Å and in none at 7.87 Å. The spins form (001) layers 2.7 to 3.9 Å apart, two up and two down. With its spins parallel, the net moment is 4.00 μB per formula unit, which counts the spin outside the spheres too.", "This is the lowest state found from 13 collinear starts. The list's distances and energies, per Fe, are from rougher runs with fewer k-points, on the structure relaxed from parallel spins. With the two compared states relaxed and with the full k-points, this state lies 6.0 meV per Fe below parallel spins. The list leaves out further states, from +32 up."]}}